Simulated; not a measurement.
{"material": "amorphous Si₅₂Ta₃₁Y₁₇ oxide", "family": "silicate, aluminate and oxynitride glasses", "design": {"Al": 0, "Mg": 0, "Sr": 0, "La": 0, "Y": 17, "Sc": 0, "Ta": 31, "Ti": 0, "nitrogen": 0}, "nominal_atomic_percent": {"Si": 16.94, "Ta": 10.1, "Y": 5.54, "O": 67.43}, "method": "A learned potential (a NEP fitted to r²SCAN) cooled 16 melts of about 398 atoms from 3723 K at 7 K/ps in LAMMPS. Anions were kept from pairing in the melts, and any percentage of N in the name is of the anions. The densities and neighbours are the potential's, at 300 K, over the 16 that stayed amorphous. The mean coordination counts the anions around a cation, which lie within 2.1 Å of Si, 2.6 Å of Ta and 3 Å of Y. The neighbours are counted in the same way. The rest are means over small cells, which the potential quenched faster. r²SCAN in the DFT code relaxed the atoms without spin, in a cell whose volume the potential had set, and HSE06 was run on the result. A gap lies between a cell's highest filled and lowest empty levels at Γ, so tail and defect states count. The formation energy is from the elements' crystals and O₂ and N₂ molecules, with no correction. The quench is many orders of magnitude faster than any real melt's, and the glass has no hydrogen or pores, so a deposited film may be denser or lighter. This composition may crystallise or unmix when it is really melted.", "check_against_measurements": {"summary": "This method's density was compared with 56 measurements on bulk silicate, aluminate and oxynitride glasses, of which 23 were new after the potential's last refit. It was 4% low on average and 11% low at worst, in the only glass with Ta, and a change between two glasses was off by 3.7% (root mean square). Only one glass had Ti, and every one with nitrogen also had Mg, Sr, Sc, Y or La. The number density is the same quantity over the known mean mass, so it has the same errors. No deposited film was compared, and nor was any gap, formation energy or coordination number.", "properties": {"density": {"bar": "met", "least_change_taken_as_resolved": "8%"}, "number density": {"bar": "met", "least_change_taken_as_resolved": "8%"}}}, "density_g_per_cm3": {"mean": 4.356, "standard_error": 0.02}, "atoms_per_nm3": {"mean": 67.742, "standard_error": 0.291}, "mean_coordination": {"mean": 4.862, "standard_error": 0.012}, "formation_energy_ev_per_atom": {"mean": -3.047, "standard_error": 0.007}, "r2scan_gap_ev": {"mean": 4.085, "standard_error": 0.124}, "hse06_gap_ev": {"mean": 5.23, "standard_error": 0.129}, "each_glass_density_g_per_cm3": [4.302, 4.383, 4.37, 4.263, 4.379, 4.316, 4.241, 4.294, 4.307, 4.481, 4.469, 4.399, 4.356, 4.3, 4.527, 4.302], "neighbours": {"Si": {"O": {"number": 4.006, "distance_angstrom": 1.629}}, "Ta": {"O": {"number": 5.439, "distance_angstrom": 1.979}}, "Y": {"O": {"number": 6.431, "distance_angstrom": 2.363}}}, "small_cells": {"asked": 6, "relaxed": 6, "with_hse06": 6, "whose_relaxation_ended_early": 0, "with_crystalline_order": 0}, "run_times": ["a learned potential's quench at 7 K/ps in LAMMPS, 4 melts to a run, 4 runs (396 to 399 atoms): 3,634 to 4,031 s each on 4 vCPUs (AMD EPYC).", "a learned potential's quench of 6 small cells in LAMMPS (80 atoms): 263 s on 4 vCPUs (AMD EPYC).", "r²SCAN relaxation, 6 runs (76 to 80 atoms): 75 to 226 s each on 16 vCPUs (Intel Xeon).", "r²SCAN single point, 6 runs (76 to 80 atoms): 9 to 28 s each on 16 vCPUs (Intel Xeon).", "HSE06 single point, 6 runs (76 to 80 atoms): 18 to 38 s each on 16 vCPUs (Intel Xeon)."]}